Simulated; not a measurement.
{"film": "RuAl", "face": "RuAl(100)", "precursor": "Ru(acac)2(CO)2", "co_reactants": ["Al(N(CH3)2)3", "H2"], "abbreviations": {"Hacac": "acetylacetone (enol), C5H8O2", "acac": "acetylacetonate, C5H7O2"}, "about": "A calculated cycle of thermal atomic layer deposition (ALD), in growth on one face of the film itself, so it says nothing of nucleation on another material. Its values are calculated, and use a measurement only where they say so. The precursor and the process may never have been tried, and volatility wasn't calculated. * marks an adsorbed species, (g) a gas and (s) a solid. Formulas show which atoms are joined, and no multiple bonds.", "caveat": "In rev-vdW-DF2's tests of this slab with Cl, CO and an adatom, a finer k-mesh than the energies' moved an energy of adsorption by up to 0.02 eV (0.9%), a wider cell (where the site was the same) by 0.02 eV (0.9%), and more held layers by 0.02 eV (1.2%), where the percentages are of those energies' mean size.", "series": ["Thermal ALD on RuAl(100) with Al(N(CH3)2)3 and then H2, in which the metal's precursor changes", "Thermal ALD on RuAl(100) from Ru(acac)2(CO)2, in which the co-reactant changes", "Thermal ALD from Ru(acac)2(CO)2 and Al(N(CH3)2)3 and then H2, in which the film or its face changes"], "conditions": "Ru(acac)2(CO)2 at 10 Pa for 2 s, then Al(N(CH3)2)3 at 100 Pa for 10 s, then H2 at 100 Pa for 10 s, each followed by 5 s in vacuum. Single Al(N(CH3)2)3 units are in equilibrium with larger molecules, which are taken to land as such units with no barrier.", "method": {"slab": "The slab was cut from the crystal at rev-vdW-DF2's lattice (a = 2.993 Å), and is 8.8 Å thick, with its lowest 57% of atoms held and Al outermost. In rev-vdW-DF2 it had the lowest surface energy of 8 endings of 5 low-index faces that aren't polar, each in its smallest cell, at chemical potentials midway between those of the film's equilibria with its two neighbouring solids.", "dft": "Plane-wave PAW DFT in our DFT code. Each adsorbed fragment and each step was calculated alone on a slab about 11 to 14 Å wide. Learned potentials proposed poses and paths, and rev-vdW-DF2 gave the structures and the adsorbates' harmonic vibrations. r²SCAN+rVV10, optB88-vdW and RPBE are single points on those. optB88-vdW is close kin to rev-vdW-DF2, so their agreement shows little. RPBE has no dispersion, and can leave a molecule unbound on those structures, which acts as a false barrier to its landing, so its kinetics means little for bulky precursors.", "network": "The steps were listed by rule: the loss of each ligand, the scissions of small fragments, chosen transfers of H and of ligands, and the ways to volatile products. A step outside that list may be faster. A metal complex or silane that any of our cycles doses is taken only in the pose in which it lands, even where a step makes it on the face. Some have a form that is lower by 0.2 to about 2 eV, so such a step can be far too slow. A larger ligand breaks down only by the one or two routes that a rough search with the learned potential PET-MAD found easiest, and takes H in one order. That choice matters: for one Ru precursor, adding other cycles' carbon fragments cut the growth 7 to 600 times, and the precursor's own deposition thousands of times. The co-reactant by itself runs on all this cycle's steps, which depend on the precursor's ligands, so its own deposit, and whether growth counts as self-limited, can differ greatly between cycles on one face.", "rates": "Harmonic transition-state theory, on the adsorbates' own modes less a saddle's lowest, with those under 50 cm⁻¹ raised to that, and ideal gases with their full entropy. There's no tunnelling, and equivalent paths count once. Diffusion and a molecule's landing in its adsorbed state are assumed to have no barrier. An atom joins or leaves a solid, with no barrier, as a bare adatom. On a flat face a lone one usually lies well above the solid, so the last ligand may leave more easily at a real step or island. A metal atom can also do so with one of the face's O, as at a kink, and in a further run with one halogen. Either can give etching, which may or may not be real. Where DFT's layers of a compound film's own elements, or of Al or Zn, gather into islands, atoms also pass straight between those and the solids, which can speed etching as well as growth, though a step's values are a lone adatom's. Other atoms first have to leave theirs.", "simulation": "Our own mean-field rate equations, with 15 sites a nm² and nothing fitted to measurements, ran from the clean face for up to 100 cycles. Residues can go on building up for thousands, so even a growth that isn't marked as still changing may later fall, or stop. By-products never return, one with a metal, Si or B but no C or H leaves no faster than its vapour pressure in that functional allows (where it isn't also a reactant, and the calculated solids and 100 Pa of O2 can make it up; RPBE's is often many powers of ten above the others', and can give false etching), and the face keeps its structure. In a cycle, residues stay on top and block the face, and a solid that their chemical potentials favour is only noted. The precursor was also run by itself, on the steps that all its cycles on this face share, and once more with its metal's carbides, nitrides, oxides and phosphides free to grow and one atomic layer of the film within reach. Any carbon of its own can also become graphite, with no barrier, in a third such run, and in no other. In those three its own O, and its N except on a nitride, are crowded as its other fragments are. No other solid has a surface of its own, so the model can miss the growth of an oxide that ends a real window. The cycles ended sooner only where they repeated exactly, or were very slow to integrate. Any others are marked as still changing if their deposit varied by over 5% plus 0.005 atoms a nm² in the last 30, unless they swing. A swing's mean can depend on the time steps. The metal and each calculated compound of the film's two elements can grow, with no barrier to nucleation or to mixing, though a bare metal atom reaches a compound only through its pure solid, and one atomic layer of the earlier film can react in each cycle, or in the whole of a reactant's run by itself. Many windows rest on that depth. Bare foreign adatoms that are under 1e-20 a site name no solid, unless the face also holds islands of them, or bare carbon chains.", "crowding": "A fragment's binding weakens as in DFT's layers of it, or of one with the same two or more atoms other than H, and steeply beyond the densest, which a small cell can make too sharp for a large ligand. Any other, and NH3, is raised by the layer's spreading pressure times its van der Waals footprint, and if it's volatile by at most its binding. Any attraction in DFT's layers is left out, unless single atoms gather into islands. A gas with a calculated vapour pressure counts as volatile above 1e-4 Pa, a sharp switch that can itself start or stop the growth. Only this cycle's own layers lend their curves, so another cycle on this face may crowd the same fragment differently. A molecule that may lie on top of the layer takes almost no room, so one that evaporates slowly can pile up past a layer. A metal complex's saddle is raised as its reactants are, and any other by the mean of its two sides. There are no hydrogen bonds between unlike species, so NH3 and H2O are hindered too much. In 5678 of our rev-vdW-DF2 calculations of a fragment or a saddle in a layer of another, made after this rule was chosen, the mean rise was 0.52 eV, and 0.80 eV by this rule, whose mean error was 0.50 eV (77% of the rises' mean size). 40% of those layers were of O, CO, Cl or F, and 75% on pure metals. A full layer can jam, since a step's products need their whole size in it, which can give a false lack of growth. Growth can be very sensitive to those sizes: making one residue 7% smaller cut one cycle's a hundredfold, and giving fragments that differ only in H their own sizes, in place of one, moved some onsets by over 200 K, in several functionals alike. The model also assumes that H crowds only H, that bare metal atoms crowd only each other, that a co-reactant's own O, N, halogen, Si, B, Al or Zn species crowd only each other (but for O beside a halide or oxide precursor), and that all the rest crowd each other. In DFT's layers those groups do crowd each other. The assumption stands in for a real layer's defects and for reactions on top of it, so the groups' amounts can add up to more than a real face holds. One further run has a single group. Where a layer was calculated in two cells, and its lone fragment binds more strongly in the wider one than in the narrower, that gain is left out, as is any smaller repulsion."}, "checks_against_measurements": ["This model missed our pass mark against published processes (70% of each outcome right, and temperatures within 50 K, better than guessing their median and 75% in order). So did an earlier version, whose cases guided its changes. It ran at its own doses, on flat faces, and is fitted to no case, but wasn't built blind to any. Growth counted, self-limited or not, at any temperature that the paper tried, unless one foreign solid stayed favoured. The figures are rev-vdW-DF2's. Its new cases are too few for a pass. Of 6 processes that grew the metal, it grew it in 3, but all of those are just old cases with one more dose. In 6 that grew an oxide or a nitride, it grew no metal, but nothing else either. For 7 precursors, its temperatures of decomposition were a mean 219 K from the published ones (42% of the absolute temperature; +162 K with its sign), or 120 K (23%; +40 K) if their carbon can become graphite, against 85 K for guessing their median. Many of the published ones are only upper bounds, and one is disputed. On the old cases, which are no test of the changes, it grew the metal in 19 of the 24 that did (RPBE in 4, and rev-vdW-DF2 in 2 if every adsorbate crowds every other), and wrongly in 3 of the 11 that didn't. It was off by 78 K (16%; +58 K) in 18 lowest reported temperatures of growth, against 47 K for guessing, and by 267 K (50%; +255 K) in 8 of decomposition, or 126 K (24%; +37 K) with graphite, against 86 K. Temperatures outside 50 to 650 °C count as those ends, and without graphite 9 of the 15 precursors didn't decompose below 650 °C. Most of the processes that grew the metal burn the ligands of Ru, Rh or Ir, and none confirms the model's growth from a chloride, or of a silicide or an aluminide.", "Against the tabulated enthalpies of 26 whole reactions of 12 precursors (halides, carbonyls and RuO₄), for each molecule of precursor, the mean absolute error was 1.57 eV (47% of the mean size) in rev-vdW-DF2, 1.59 (47%) in r²SCAN+rVV10, 1.94 (57%) in optB88-vdW and 1.76 (52%) in RPBE. Every one was too far uphill in every method, so the methods' spread doesn't show this error. VASP repeated three of them in all but RPBE, and was a further 0.05 to 0.36 eV uphill (2% to 13% of the error). In rev-vdW-DF2, 93 differences between them of over 0.3 eV (5.1 on average) were 15% off, and 95% had the right sign. So rev-vdW-DF2 missed our pass mark (0.5 eV and 15%). For 3 that burn two precursors' ligands, the mean absolute error was 5.53 eV (8.9% of the mean size) in rev-vdW-DF2, 4.46 (7.1%) in r²SCAN+rVV10, 5.67 (9.1%) in optB88-vdW and 4.88 (7.8%) in RPBE. So rev-vdW-DF2 missed our pass mark (the same).", "Against 15 barriers of small molecules on Ru, Rh, Ir and NiAl, derived from measurements (three are those of functionals that match molecular beams, one of them RPBE), the mean absolute error was 0.41 eV (46% of the mean size) in rev-vdW-DF2, 0.50 (55%) in r²SCAN+rVV10, 0.35 (39%) in optB88-vdW and 0.16 (18%) in RPBE. On average rev-vdW-DF2 put the 7 from the gas 0.56 eV (77%) too low, the 5 splittings on the surface 0.29 eV (31%) too low and the 3 recombinations 0.28 eV (22%) too high. In rev-vdW-DF2, 29 differences between them of over 0.2 eV (0.87 on average) were 58% off, and 86% had the right sign. So rev-vdW-DF2 missed our pass mark (0.2 eV and 25%, with differences under 50% off and 85% right in sign). RPBE met it. Trends between faces are barely tested. No measured case had a halogen, a precursor or a large ligand, or was on Mo or a silicide.", "Against 9 binding energies of H, O and small molecules on Ru, Rh and Ir, derived from measurements, the mean absolute error was 0.33 eV (29% of the mean size) in rev-vdW-DF2, 0.49 (43%) in r²SCAN+rVV10, 0.33 (29%) in optB88-vdW and 0.29 (25%) in RPBE. In rev-vdW-DF2, all of them were too strong. RPBE's error is mostly that of NH₃ and two alkanes, which it binds too weakly or not at all. In rev-vdW-DF2, 7 differences between them of over 0.2 eV (0.61 on average) were 25% off, and 100% had the right sign. So rev-vdW-DF2 missed our pass mark (0.2 eV and 25%, with differences under 50% off and 85% right in sign). Trends between faces are barely tested. No measured case had a halogen, a precursor or a large ligand, or was on Mo or a compound."], "this_network": {"fragments": 107, "steps": {"with a saddle": 162, "with no saddle on their lowest proposed path": 4, "with an estimated top": 2}, "layers": 20}, "how_steps_are_given": "Each functional's list is the reaction energy and the barrier (electronic, in eV), and log10 of the rate constant per second at 200, 300 and 400 °C. All are for the bare face, and count from reactants that lie apart, so crowding changes them. A rate is the constant times each reactant's coverage, and a landing's is for one site at its dose's pressure. The bonds and the prefactor are rev-vdW-DF2's, and the prefactor goes with the electronic barrier at 300 °C. The lists of fastest steps rank only scissions, chosen transfers and desorption, and not additions or most other reverse steps, which may be faster.", "cycle": {"simulation": "rev-vdW-DF2's at 400 °C", "outcome": "no growth of RuAl, with solid Al2O3 favoured; the co-reactant by itself, from the clean face, goes on depositing its own metal", "route": "A closed route for one unit of film, which doesn't run at any useful rate. It's pieced together from the commonest steps in any of that simulation's cycles, with a preference for taking up a co-reactant and for ordinary by-products. On balance this route takes up no H2.", "net": {"reaction": "Ru(acac)2(CO)2(g) + 3/2 [Al(N(CH3)2)3]2(g) → RuAl(s) + 2 Al(N(CH3)2)2(acac)(g) + 5 CH3NCH2(g) + 2 CO(g) + 5/2 H2(g)", "electronic energy, and free energy at 200, 300 and 400 °C with each gas at 1 bar, in eV": {"rev-vdW-DF2": [6.9, -1.09, -2.52, -3.95], "r²SCAN+rVV10": [7.78, -0.21, -1.64, -3.07], "optB88-vdW": [7.24, -0.75, -2.17, -3.6], "RPBE": [3.95, -4.04, -5.47, -6.89]}, "agreement": "The functionals agree on the sign at 300 °C, where they differ by up to 3.83 eV, or 130% of its mean size.", "by_other_methods": {"about": "Enthalpy at 298 K, partly from measurement. The gases and the solid's free atoms are in each method, in Gaussians, with rev-vdW-DF2's vibrations. The atoms condense by their elements' measured enthalpies of sublimation (CRC Handbook, 2000), and a compound forms from its elements in rev-vdW-DF2. It has no spin–orbit coupling, whose lowering of a heavy atom would put deposition further downhill. No rate or simulation uses it. Against the tabulated enthalpies of 12 reductions of gaseous halides and oxides by H₂, the mean absolute error was 0.46 eV (20% of the mean size) in ωB97M-V, 0.55 (23%) in ωB97M(2) and 0.35 (15%) in CCSD(T). So ωB97M-V missed our pass mark (0.5 eV and 15%). On the 26 reactions by which the slabs' methods were checked, the mean absolute error was 0.72 eV (21% of the mean size) in ωB97M-V, 0.85 (25%) in ωB97M(2) and 0.32 (9.4%) in CCSD(T). On the 3 that burn ligands, the mean absolute error was 1.68 eV (2.7% of the mean size) in ωB97M-V, 1.68 (2.7%) in ωB97M(2) and 0.32 (2.1%) in CCSD(T) (on the 1 that gave a value). No scored case had Rh or Ir.", "enthalpy_at_25_°C_eV": {"ωB97M-V": 5.64, "ωB97M(2)": 6.29}}}, "doses": [{"dose": "Ru(acac)2(CO)2", "sum": "2/9 Ru4Al13(s) + Ru(acac)2(CO)2(g) + AlH(N(CH3)2)2* → 17/9 RuAl(s) + 2 Al(N(CH3)2)(acac)* + 2 CO(g) + 1/2 H2(g)", "steps": [{"step": "Ru(acac)2(CO)2(g) → Ru(acac)2(CO)2*", "rev-vdW-DF2": [-4.51, 0.0, 3.6, 3.6, 3.6], "r²SCAN+rVV10": [-4.46, 0.0, 3.6, 3.6, 3.6], "optB88-vdW": [-4.86, 0.0, 3.6, 3.6, 3.6], "RPBE": [-2.2, 0.0, 3.6, 3.6, 3.6]}, {"step": "Ru(acac)2(CO)2* → Ru(acac)(CO)2* + acac*", "note": "In DFT further bonds parted beyond its top.", "rev-vdW-DF2": [-1.61, 0.81, 4.2, 5.6, 6.7], "r²SCAN+rVV10": [-1.42, 0.92, 3.0, 4.7, 5.9], "optB88-vdW": [-1.5, 0.78, 4.5, 5.9, 6.9], "RPBE": [-1.65, 0.81, 4.1, 5.6, 6.7], "bonds_at_the_saddle": "Ru–C 3.40 Å", "log10_prefactor": 12.8}, {"step": "Ru(acac)(CO)2* → Ru(CO)2* + acac*", "rev-vdW-DF2": [-0.17, 0.27, 10.9, 11.5, 11.8], "r²SCAN+rVV10": [0.15, 0.44, 9.2, 10.0, 10.5], "optB88-vdW": [-0.24, 0.24, 11.3, 11.7, 12.1], "RPBE": [-0.36, 0.02, 13.0, 13.1, 13.1], "bonds_at_the_saddle": "Ru–O 3.37 Å", "log10_prefactor": 13.8}, {"step": "AlH(N(CH3)2)2* → Al(N(CH3)2)2* + H*", "rev-vdW-DF2": [0.97, 1.23, 1.3, 3.5, 5.0], "r²SCAN+rVV10": [1.25, 1.46, -1.2, 1.4, 3.3], "optB88-vdW": [0.93, 1.22, 1.4, 3.5, 5.1], "RPBE": [0.86, 1.15, 2.1, 4.1, 5.6], "bonds_at_the_saddle": "Al–H 3.42 Å", "log10_prefactor": 14.3}, {"step": "Ru(CO)2* → Ru(CO)* + CO*", "rev-vdW-DF2": [1.45, 2.0, -8.7, -5.1, -2.5], "r²SCAN+rVV10": [1.65, 2.22, -11.1, -7.0, -4.2], "optB88-vdW": [1.36, 1.98, -8.6, -5.0, -2.4], "RPBE": [1.35, 2.21, -11.0, -7.0, -4.1], "bonds_at_the_saddle": "Ru–C 3.40 Å", "log10_prefactor": 12.5}, {"step": "1/5 Ru4Al13(s) → 4/5 RuAl2(s) + Al*", "reaction_energy_eV": {"rev-vdW-DF2": 0.85, "r²SCAN+rVV10": 1.13, "optB88-vdW": 0.81, "RPBE": 0.8}}, {"step": "1/9 Ru4Al13(s) → 4/9 RuAl(s) + Al*", "times": "1/5", "reaction_energy_eV": {"rev-vdW-DF2": 1.17, "r²SCAN+rVV10": 1.48, "optB88-vdW": 1.11, "RPBE": 1.12}}, {"step": "Ru(CO)* → Ru* + CO*", "rev-vdW-DF2": [1.42, 1.91, -8.1, -4.6, -2.2], "r²SCAN+rVV10": [1.49, 1.99, -9.0, -5.4, -2.8], "optB88-vdW": [1.35, 1.91, -8.1, -4.6, -2.2], "RPBE": [1.37, 2.17, -10.9, -7.0, -4.2], "bonds_at_the_saddle": "Ru–C 3.42 Å", "log10_prefactor": 12.2}, {"step": "RuAl2(s) → RuAl(s) + Al*", "times": "4/5", "reaction_energy_eV": {"rev-vdW-DF2": 1.57, "r²SCAN+rVV10": 1.93, "optB88-vdW": 1.49, "RPBE": 1.52}}, {"step": "CO* → CO(g)", "times": "2", "rev-vdW-DF2": [0.86, 0.86, 6.8, 8.2, 9.2], "r²SCAN+rVV10": [0.86, 0.86, 6.7, 8.2, 9.1], "optB88-vdW": [0.88, 0.88, 6.6, 8.0, 9.0], "RPBE": [0.59, 0.59, 9.6, 10.5, 11.1], "log10_prefactor": 15.7}, {"step": "2 H* → H2*", "times": "1/2", "rev-vdW-DF2": [0.34, 1.19, 0.7, 2.8, 4.3], "r²SCAN+rVV10": [0.15, 1.0, 2.8, 4.5, 5.8], "optB88-vdW": [0.44, 1.35, -1.0, 1.4, 3.2], "RPBE": [0.33, 1.31, -0.6, 1.8, 3.5], "bonds_at_the_saddle": "H–H 1.11 Å", "log10_prefactor": 13.3}, {"step": "H2* → H2(g)", "times": "1/2", "rev-vdW-DF2": [0.05, 0.05, 11.7, 11.7, 11.6], "r²SCAN+rVV10": [0.04, 0.04, 11.8, 11.7, 11.6], "optB88-vdW": [0.06, 0.06, 11.6, 11.6, 11.5], "RPBE": [-0.01, 0.0, 12.3, 12.1, 12.0], "log10_prefactor": 12.1}, {"step": "Ru* → Ru(s)", "reaction_energy_eV": {"rev-vdW-DF2": -1.54, "r²SCAN+rVV10": -1.83, "optB88-vdW": -1.37, "RPBE": -1.11}}, {"step": "Ru(s) + Al* → RuAl(s)", "reaction_energy_eV": {"rev-vdW-DF2": -2.03, "r²SCAN+rVV10": -2.45, "optB88-vdW": -1.98, "RPBE": -2.0}}, {"step": "Al(N(CH3)2)2* + acac* → Al(N(CH3)2)2(acac)*", "times": "2", "rev-vdW-DF2": [-0.91, 0.82, 3.5, 5.1, 6.1], "r²SCAN+rVV10": [-1.21, 0.71, 4.6, 6.0, 6.9], "optB88-vdW": [-1.01, 0.79, 3.8, 5.3, 6.3], "RPBE": [-0.7, 1.05, 1.1, 3.1, 4.4], "bonds_at_the_saddle": "Al–O 4.06 Å", "log10_prefactor": 12.3}, {"step": "Al(N(CH3)2)2(acac)* → Al(N(CH3)2)(acac)* + N(CH3)2*", "times": "2", "rev-vdW-DF2": [-0.05, 0.26, 9.4, 9.9, 10.2], "r²SCAN+rVV10": [0.03, 0.31, 9.0, 9.5, 9.9], "optB88-vdW": [0.04, 0.31, 8.9, 9.5, 9.8], "RPBE": [-0.08, 0.49, 7.1, 7.9, 8.5], "bonds_at_the_saddle": "Al–N 3.40 Å", "log10_prefactor": 12.2}, {"step": "Al* + N(CH3)2* → Al(N(CH3)2)*", "rev-vdW-DF2": [-0.43, 0.47, 8.7, 9.6, 10.2], "r²SCAN+rVV10": [-0.58, 0.56, 7.8, 8.8, 9.5], "optB88-vdW": [-0.41, 0.42, 9.3, 10.0, 10.5], "RPBE": [-0.29, 0.55, 7.9, 8.9, 9.6], "bonds_at_the_saddle": "Al–N 3.46 Å", "log10_prefactor": 13.7}, {"step": "Al(N(CH3)2)* + N(CH3)2* → Al(N(CH3)2)2*", "rev-vdW-DF2": [-0.53, 0.41, 8.4, 9.1, 9.6], "r²SCAN+rVV10": [-0.81, 0.34, 9.1, 9.7, 10.2], "optB88-vdW": [-0.52, 0.4, 8.5, 9.2, 9.8], "RPBE": [-0.42, 0.56, 6.8, 7.8, 8.6], "bonds_at_the_saddle": "Al–N 3.14 Å", "log10_prefactor": 12.7}]}, {"dose": "Al(N(CH3)2)3", "sum": "8/9 RuAl(s) + 3/2 [Al(N(CH3)2)3]2(g) + 2 Al(N(CH3)2)(acac)* → 2/9 Ru4Al13(s) + 2 Al(N(CH3)2)2(acac)(g) + AlH(N(CH3)2)2* + 5 CH3NCH2(g) + 2 H2(g)", "steps": [{"step": "[Al(N(CH3)2)3]2(g) → 2 Al(N(CH3)2)3*", "times": "3/2", "rev-vdW-DF2": [-4.02, 0.0, 4.7, 4.6, 4.3], "r²SCAN+rVV10": [-4.12, 0.0, 4.7, 4.6, 4.5], "optB88-vdW": [-4.07, 0.0, 4.7, 4.6, 4.5], "RPBE": [-1.45, 0.0, -0.3, -1.7, -2.7]}, {"step": "Al(N(CH3)2)3* → Al(N(CH3)2)2* + N(CH3)2*", "times": "3", "rev-vdW-DF2": [0.3, 0.8, 5.1, 6.5, 7.5], "r²SCAN+rVV10": [0.52, 0.93, 3.7, 5.4, 6.6], "optB88-vdW": [0.36, 0.78, 5.2, 6.6, 7.6], "RPBE": [0.12, 0.64, 6.7, 7.9, 8.7], "bonds_at_the_saddle": "Al–N 3.14 Å", "log10_prefactor": 13.5}, {"step": "Al(N(CH3)2)2* → Al(N(CH3)2)* + N(CH3)2*", "times": "2", "rev-vdW-DF2": [0.53, 0.94, 3.6, 5.3, 6.5], "r²SCAN+rVV10": [0.81, 1.16, 1.3, 3.4, 4.9], "optB88-vdW": [0.52, 0.92, 3.8, 5.5, 6.6], "RPBE": [0.42, 0.98, 3.2, 5.0, 6.2], "bonds_at_the_saddle": "Al–N 3.14 Å", "log10_prefactor": 13.6}, {"step": "Al(N(CH3)2)* → Al* + N(CH3)2*", "times": "2", "rev-vdW-DF2": [0.43, 0.9, 4.3, 5.9, 7.0], "r²SCAN+rVV10": [0.58, 1.13, 1.7, 3.8, 5.2], "optB88-vdW": [0.41, 0.83, 5.0, 6.5, 7.5], "RPBE": [0.29, 0.84, 4.9, 6.4, 7.4], "bonds_at_the_saddle": "Al–N 3.46 Å", "log10_prefactor": 13.7}, {"step": "Al(N(CH3)2)(acac)* + N(CH3)2* → Al(N(CH3)2)2(acac)*", "times": "2", "rev-vdW-DF2": [0.05, 0.31, 9.3, 9.9, 10.3], "r²SCAN+rVV10": [-0.03, 0.28, 9.7, 10.2, 10.6], "optB88-vdW": [-0.04, 0.27, 9.7, 10.2, 10.6], "RPBE": [0.08, 0.56, 6.7, 7.7, 8.4], "bonds_at_the_saddle": "Al–N 3.40 Å", "log10_prefactor": 12.6}, {"step": "Al(N(CH3)2)2(acac)* → Al(N(CH3)2)2(acac)(g)", "times": "2", "rev-vdW-DF2": [3.39, 3.39, -13.9, -7.7, -3.4], "r²SCAN+rVV10": [3.45, 3.45, -14.6, -8.2, -3.8], "optB88-vdW": [3.61, 3.61, -16.3, -9.6, -5.0], "RPBE": [1.14, 1.14, 10.1, 12.1, 13.1], "log10_prefactor": 22.1}, {"step": "N(CH3)2* → CH3NCH2* + H*", "times": "5", "rev-vdW-DF2": [0.45, 2.4, 4.3, 5.7], "r²SCAN+rVV10": [0.68, 1.28, 1.3, 3.5, 5.0], "optB88-vdW": [0.35, 1.17, 2.5, 4.5, 5.8], "RPBE": [0.45, 1.16, 2.6, 4.5, 5.9], "bonds_at_the_saddle": "C–H 1.85 Å", "log10_prefactor": 14.7}, {"step": "Al(N(CH3)2)2* + H* → AlH(N(CH3)2)2*", "rev-vdW-DF2": [-0.97, 0.26, 10.7, 11.1, 11.4], "r²SCAN+rVV10": [-1.25, 0.21, 11.2, 11.6, 11.8], "optB88-vdW": [-0.93, 0.29, 10.4, 10.9, 11.2], "RPBE": [-0.86, 0.29, 10.4, 10.9, 11.2], "bonds_at_the_saddle": "Al–H 3.42 Å", "log10_prefactor": 13.5}, {"step": "CH3NCH2* → CH3NCH2(g)", "times": "5", "rev-vdW-DF2": [1.63, 1.63, 1.0, 3.9, 5.9], "r²SCAN+rVV10": [1.56, 1.56, 1.7, 4.5, 6.4], "optB88-vdW": [1.72, 1.72, 0.0, 3.1, 5.2], "RPBE": [0.91, 0.91, 8.7, 10.2, 11.3], "log10_prefactor": 18.2}, {"step": "2 H* → H2*", "times": "2", "values": "as above"}, {"step": "H2* → H2(g)", "times": "2", "values": "as above"}, {"step": "4/9 RuAl(s) + Al* → 1/9 Ru4Al13(s)", "times": "2", "reaction_energy_eV": {"rev-vdW-DF2": -1.17, "r²SCAN+rVV10": -1.48, "optB88-vdW": -1.11, "RPBE": -1.12}}]}]}, "competing_reactions": {"fastest_steps_of_each_reactant_and_ligand": {"Ru(acac)2(CO)2*": [{"step": "Ru(acac)2(CO)2* → Ru(acac)(CO)2* + acac*", "values": "as above"}, {"step": "Ru(acac)2(CO)2* → Ru(acac)2(CO)* + CO*", "rev-vdW-DF2": [-0.55, 0.93, 3.3, 5.0, 6.2], "r²SCAN+rVV10": [-0.54, 0.96, 3.0, 4.7, 6.0], "optB88-vdW": [-0.55, 0.9, 3.6, 5.2, 6.4], "RPBE": [-0.57, 0.6, 2.8, 4.3], "bonds_at_the_saddle": "Ru–C 2.87 Å", "log10_prefactor": 13.1}, {"step": "Ru(acac)2(CO)2* → Ru(CH3C(O)CC(CH3)O)(acac)(CO)2* + H*", "rev-vdW-DF2": [-0.32, 1.28, -0.2, 1.9, 3.4], "r²SCAN+rVV10": [-0.21, 1.38, -1.2, 1.1, 2.7], "optB88-vdW": [-0.29, 1.5, -2.5, 0.0, 1.8], "RPBE": [-0.55, 1.65, -4.1, -1.3, 0.7], "bonds_at_the_saddle": "C–H 1.55 Å", "log10_prefactor": 13.2}, {"step": "Ru(acac)2(CO)2* → Ru(acac)2(CO)2(g)", "rev-vdW-DF2": [4.51, 4.51, -27.6, -19.2, -13.3], "r²SCAN+rVV10": [4.46, 4.46, -27.0, -18.7, -12.9], "optB88-vdW": [4.86, 4.86, -31.3, -22.3, -15.9], "RPBE": [2.2, 2.2, -3.0, 1.1, 4.0], "log10_prefactor": 20.5}], "Al(N(CH3)2)3*": [{"step": "Al(N(CH3)2)3* → Al(N(CH3)2)2* + N(CH3)2*", "values": "as above"}, {"step": "Al(N(CH3)2)3* → Al(N(CH3)2)3(g)", "rev-vdW-DF2": [2.96, 2.96, -10.9, -5.5, -1.8], "r²SCAN+rVV10": [3.12, 3.12, -12.6, -6.9, -3.0], "optB88-vdW": [3.05, 3.05, -11.9, -6.4, -2.5], "RPBE": [1.15, 1.15, 8.4, 10.4, 11.7], "log10_prefactor": 20.5}], "H2*": [{"step": "H2* → H2(g)", "values": "as above"}, {"step": "H2* → 2 H*", "rev-vdW-DF2": [-0.34, 0.86, 1.5, 2.9, 3.9], "r²SCAN+rVV10": [-0.15, 0.84, 1.6, 3.0, 4.0], "optB88-vdW": [-0.44, 0.91, 0.9, 2.4, 3.4], "RPBE": [-0.33, 0.98, 0.2, 1.8, 3.0], "bonds_at_the_saddle": "H–H 1.11 Å", "log10_prefactor": 10.4}], "acac*": [{"step": "acac* → CH3C(CH)O* + CH3CO*", "rev-vdW-DF2": [0.44, 0.46, 8.3, 9.1, 9.7], "r²SCAN+rVV10": [0.48, 0.48, 8.4, 9.2, 9.8], "optB88-vdW": [0.36, 0.41, 8.8, 9.6, 10.1], "RPBE": [0.0, 0.36, 9.4, 10.0, 10.5], "bonds_at_the_saddle": "C–C 2.15 Å", "log10_prefactor": 13.2}, {"step": "acac* → CH3CCHC(CH3)O* + O*", "rev-vdW-DF2": [-0.13, 0.65, 6.7, 7.9, 8.7], "r²SCAN+rVV10": [0.04, 0.67, 6.5, 7.7, 8.6], "optB88-vdW": [-0.24, 0.58, 7.5, 8.5, 9.3], "RPBE": [-0.19, 0.64, 6.8, 8.0, 8.8], "bonds_at_the_saddle": "C–O 1.93 Å", "log10_prefactor": 13.7}, {"step": "acac* → CH3C(O)CC(CH3)O* + H*", "rev-vdW-DF2": [-0.01, 0.95, 5.5, 7.1, 8.2], "r²SCAN+rVV10": [0.02, 0.82, 6.9, 8.2, 9.2], "optB88-vdW": [-0.07, 1.06, 4.3, 6.1, 7.4], "RPBE": [-0.3, 0.83, 6.8, 8.2, 9.1], "bonds_at_the_saddle": "C–H 1.41 Å", "log10_prefactor": 15.4}], "CO*": [{"step": "CO* → CO(g)", "values": "as above"}, {"step": "CO* → C* + O*", "rev-vdW-DF2": [-0.47, 0.68, 4.5, 5.7, 6.5], "r²SCAN+rVV10": [-0.29, 0.87, 2.5, 4.0, 5.1], "optB88-vdW": [-0.59, 0.61, 5.3, 6.3, 7.0], "RPBE": [-0.27, 1.0, 1.1, 2.9, 4.1], "bonds_at_the_saddle": "C–O 2.13 Å", "log10_prefactor": 11.7}], "N(CH3)2*": [{"step": "N(CH3)2* → CH3NCH2* + H*", "values": "as above"}]}, "the_precursor_alone": {"about": "One dose and purge of the precursor on the clean face at 400 °C, in rev-vdW-DF2's simulation.", "gases_given_off_less_taken_up_per_nm2": {"Ru(acac)2(CO)2(g)": -2.7, "CH3CHCHC(CH3)O(g)": 1.8, "CH3CCH(g)": 1.8, "CH3CHO(g)": 1.1, "CH3CCC(CH3)O(g)": 1.1, "CH2CCHCCH(g)": 0.7, "CO(g)": 0.69}, "left_on_each_nm2": {"O*": 6.8, "Ru(CO)2*": 2.0, "Ru(CO)*": 0.65, "C2*": 0.15}, "one_of_its_routes": "Ru(acac)2(CO)2(g) → Ru(CO)2* + CH3CHCHC(CH3)O(g) + CH3CCC(CH3)O(g) + 2 O*", "steps": [{"step": "Ru(acac)2(CO)2(g) → Ru(acac)2(CO)2*", "values": "as above"}, {"step": "Ru(acac)2(CO)2* → Ru(acac)(CO)2* + acac*", "values": "as above"}, {"step": "Ru(acac)(CO)2* → Ru(CO)2* + acac*", "values": "as above"}, {"step": "acac* → CH3C(O)CC(CH3)O* + H*", "values": "as above"}, {"step": "acac* → CH3CCHC(CH3)O* + O*", "values": "as above"}, {"step": "CH3C(O)CC(CH3)O* → CH3CCC(CH3)O* + O*", "rev-vdW-DF2": [0.4, 1.08, 1.5, 3.4, 4.8], "r²SCAN+rVV10": [0.63, 1.21, 0.1, 2.3, 3.8], "optB88-vdW": [0.28, 1.02, 2.2, 4.0, 5.2], "RPBE": [0.49, 1.41, -2.0, 0.5, 2.3], "bonds_at_the_saddle": "C–O 1.98 Å", "log10_prefactor": 13.0}, {"step": "CH3CCHC(CH3)O* + H* → CH3CHCHC(CH3)O*", "rev-vdW-DF2": [-0.92, 0.45, 8.6, 9.5, 10.1], "r²SCAN+rVV10": [-1.19, 0.26, 10.6, 11.1, 11.5], "optB88-vdW": [-0.85, 0.48, 8.2, 9.2, 9.8], "RPBE": [-0.91, 0.32, 10.0, 10.6, 11.0], "bonds_at_the_saddle": "C–H 1.83 Å", "log10_prefactor": 13.4}, {"step": "CH3CHCHC(CH3)O* → CH3CHCHC(CH3)O(g)", "rev-vdW-DF2": [2.71, 2.71, -9.4, -4.5, -1.0], "r²SCAN+rVV10": [2.69, 2.69, -9.2, -4.3, -0.9], "optB88-vdW": [2.83, 2.83, -10.6, -5.5, -1.9], "RPBE": [1.6, 1.6, 2.4, 5.3, 7.3], "log10_prefactor": 19.4}, {"step": "CH3CCC(CH3)O* → CH3CCC(CH3)O(g)", "rev-vdW-DF2": [2.94, 2.94, -11.6, -6.2, -2.5], "r²SCAN+rVV10": [2.92, 2.92, -11.3, -6.0, -2.3], "optB88-vdW": [3.07, 3.07, -12.9, -7.3, -3.4], "RPBE": [1.91, 1.91, -0.6, 2.9, 5.2], "log10_prefactor": 19.6}]}, "by_thermodynamics": {"about": "Each reactant's most favourable overall reaction by itself or with the film, whatever its rate, among the calculated solids and this network's gases, by rev-vdW-DF2's free energy at 300 °C.", "Ru(acac)2(CO)2": {"reaction": "4 RuAl(s) + Ru(acac)2(CO)2(g) → 2 Al2O3(s) + 5 Ru(s) + 17/2 C(s) + 7/2 CH4(g)", "electronic energy, and free energy at 200, 300 and 400 °C with each gas at 1 bar, in eV": {"rev-vdW-DF2": [-18.55, -19.09, -19.15, -19.19], "r²SCAN+rVV10": [-19.54, -20.08, -20.14, -20.18], "optB88-vdW": [-19.44, -19.98, -20.04, -20.08], "RPBE": [-13.99, -14.53, -14.59, -14.63]}, "agreement": "The functionals agree on the sign at 300 °C, where they differ by up to 5.55 eV, or 30% of its mean size."}, "Al(N(CH3)2)3": {"reaction": "4 RuAl(s) + [Al(N(CH3)2)3]2(g) → 6 AlN(s) + 4 Ru(s) + 3 C(s) + 9 CH4(g)", "electronic energy, and free energy at 200, 300 and 400 °C with each gas at 1 bar, in eV": {"rev-vdW-DF2": [-13.65, -18.98, -19.92, -20.84], "r²SCAN+rVV10": [-14.42, -19.75, -20.69, -21.61], "optB88-vdW": [-14.43, -19.76, -20.7, -21.62], "RPBE": [-12.83, -18.16, -19.1, -20.02]}, "agreement": "The functionals agree on the sign at 300 °C, where they differ by up to 1.60 eV, or 8% of its mean size."}, "H2": "none"}, "decomposition_in_the_gas": {"method": "Single points in Gaussian bases in our DFT code, on PBE0-D3(BJ) structures, for the single steps that a search with the learned potential OrbMol-v2 found likeliest. Saddles have transition-state theory's rates, and bonds that break without one a ceiling, from rejoining at every collision. The rates are for 10 Pa of the vapour in 100 Pa of N2, and are forward ones alone, so less is lost where the products rejoin. Surfaces, chains and routes of several steps aren't counted, and can be far faster. Against 5 measured rates of silanes' and aluminium alkyls' eliminations at high pressure, the rates were off by a mean factor of 18.1 in ωB97M-V, 19.8 in PBE0-D3(BJ) and 86.0 in r²SCAN-D4. As free-energy barriers, in ωB97M-V, 8 differences between them of over 0.2 eV (0.68 on average) were 29% off, and 100% had the right sign. So ωB97M-V missed our pass mark (tenfold, with differences under 50% off and 85% right in sign). No transition metal's rate was checked, nor the slowing at low pressure. These rates aren't in the simulation.", "Ru(acac)2(CO)2": {"fastest_at_400_°C": "Ru(acac)2(CO)2 → Ru(acac)2(CO) + CO", "log10 of a ceiling on the calculated channels' forward rate per second at 200, 300 and 400 °C": {"ωB97M-V": [0.8, 3.8, 5.8], "PBE0-D3(BJ)": [-1.2, 2.2, 4.5], "r²SCAN-D4": [-3.8, 0.0, 2.6], "ωB97M(2)": [-1.1, 2.2, 4.6], "CCSD(T)": [-0.4, 2.8, 5.1]}}, "Al(N(CH3)2)3": {"fastest_at_400_°C": "Al(N(CH3)2)3 → AlH(N(CH3)2)2 + CH3NCH2", "doubts": ["These are the rates of the route through single Al(N(CH3)2)3 alone, and neither the vapour's rate nor a ceiling on it: at 300 °C it's mostly oligomers, which may decompose far faster by themselves.", "Some of these results are doubtful; see the notes after them."], "log10 of the calculated channels' forward rate per second at 200, 300 and 400 °C": {"ωB97M-V": [-10.5, -5.0, -1.2], "PBE0-D3(BJ)": [-9.6, -4.3, -0.5], "r²SCAN-D4": [-8.3, -3.2, 0.4], "ωB97M(2)": [-10.5, -5.0, -1.2], "CCSD(T)": [-10.8, -5.3, -1.4]}, "notes_on_the_results": {"doubts": ["The splitting of Al2(N(CH3)2)6 isn't counted as decomposition. In ωB97M-V, under 0.1% of the formula units in 10 Pa are single Al(N(CH3)2)3 at 100 °C, and 16.8% at 400 °C. The total lacks their reactions with each other, and the oligomers' own channels."]}}, "H2": {"fastest_at_400_°C": "H2 → 2 H", "log10 of a ceiling on the calculated channels' forward rate per second at 200, 300 and 400 °C": {"ωB97M-V": [-39.8, -31.6, -25.8], "PBE0-D3(BJ)": [-38.0, -30.1, -24.5], "r²SCAN-D4": [-39.4, -31.3, -25.6], "ωB97M(2)": [-39.8, -31.6, -25.8], "CCSD(T)": [-40.2, -31.9, -26.1]}}}}, "simulated_growth": {"about": "Simulated every 25 °C. Growth is the metal's atoms a nm² in the last cycle, and counts from 0.15. It's unlimited, as in chemical vapour deposition, if it's over 30 or if a dose of the precursor by itself still deposits over a quarter as much after 200 to 1,900 s of it, on the shared steps, which lack any traps or routes that this cycle's add. That deposit may then still be changing, by tenfold or more. What one reactant deposits otherwise is named at about that share, and etching is a net loss of the metal. Such rates assume an endless supply of gas. Self-limited growth needn't be saturated, since the cycle may clear the residues that stop a reactant by itself. A window is where growth is self-limited, the metal's share of the deposit is within 9 at.% of the film's, the precursor doesn't go on depositing with its residues, and no foreign solid is named. One is named only if it's favoured at the end of every dose (in unlimited growth, of the precursor's), among the elements and the incomplete set of compounds, nearly all binary, that were calculated. The face also has to hold over one atom a nm² of each of its foreign elements, even if only in whole ligands, so a solid may be favoured within a window too. Of several, the one that gains most for each of its atoms is named, though another may be more stable. All four functionals put every checked deposition from a halide, a carbonyl or RuO4 too far uphill, by about half of its enthalpy's mean size, so a lack of growth, or etching, may be false even where they agree.", "doubt": "As the precursor lands, a ligand already lets go of much of its hold on the metal, so its binding includes that, and its first barriers aren't those of the whole molecule. Whether a search finds such a form is partly chance, and can make similar precursors' binding differ by over 2 eV. The precursor's carbon has no sink in the model's main runs, so any that stays shuts the face, and limits the growth by assumption. A lack of deposition by the precursor alone, or a window's upper end, is therefore no sign that it's stable. In the other limit, if its carbon can also become graphite with no barrier, which may be too easy, the precursor alone still stops up to 650 °C in rev-vdW-DF2. Other residues, or fragments that don't reach bare C, can still shut the face, so that is no sign of stability either. Near or below the simulated amounts of O*, DFT's layers rebuild the face or react, so their saturation is unsure, and a real face may go on reacting.", "rev-vdW-DF2": {"outcomes": {"50 to 125 °C": "no growth of RuAl, with solid C favoured", "150 to 200 °C": "no growth of RuAl, with solid Al2O3 favoured", "225 to 400 °C": "no growth of RuAl, with solid Al2O3 favoured; the co-reactant by itself, from the clean face, goes on depositing its own metal", "425 to 450 °C": "growth, off the film's composition, with solid Al2O3 favoured; the co-reactant by itself, from the clean face, goes on depositing its own metal", "475 to 525 °C": "the cycles deposit an excess of the co-reactant's metal, off the film's composition; the co-reactant by itself, from the clean face, goes on depositing its own metal", "550 to 650 °C": "the cycles deposit an excess of the co-reactant's metal, off the film's composition; a dose converts or removes nearly all of the main solid within reach, so the amounts may depend on that assumed depth; the co-reactant by itself, from the clean face, goes on depositing its own metal"}, "°C": [100, 150, 200, 250, 300, 350, 400], "Ru in a cycle": [0, 0, 0, 0, 0, 0.015, 0.14], "Al in a cycle": [0, 0, 0, 0, 0, 0.037, 0.5], "Ru from the precursor alone, with no sink for its carbon": [0, 0, 0, 0, 0, 0, 0.027], "Ru from the precursor alone, if its residues can form solids, and its carbon graphite, with no barrier": [0, 0, 0, 0, 0, 0, 0.027], "atoms from Al(N(CH3)2)3 alone, in one dose after a long exposure of the clean face": [0, 0.087, 0.13, 4.6, 110, 1200, 10000], "earlier_cycles_that_did_grow_where_the_last_doesn't,_if_ten_or_more": {"400 °C": 60}, "C left in broken ligands by its first dose": [9.7, 8.9, 4.8, 2.3, 2.1, 1.0, 0.35], "at_400_°C_where_the_cycles_give_no_growth": {"left_on_each_nm2": {"O*": 13, "Al*": 3.7, "Ru(CO)2*": 0.96, "Ru(CO)*": 0.6}, "most_limiting_step": "Ru(CO)2* → Ru(CO)* + CO*, in the dose and purge of Al(N(CH3)2)3. Its barrier on the bare face is 2.00 eV. Made ten times faster both ways, it raises the growth a few cycles later from 0.14 to 0.31, the most of 44 tried that pile up no residue. Over the last 20 of 200 more cycles the mean growth is 0.21 with that haste, and 0.14 without."}}, "r²SCAN+rVV10": {"outcomes": {"50 to 225 °C": "no growth of RuAl, with solid C favoured", "250 to 275 °C": "no growth of RuAl, with solid Al2O3 favoured", "300 to 375 °C": "no growth of RuAl, with solid Al2O3 favoured; the co-reactant by itself, from the clean face, goes on depositing its own metal", "400 to 425 °C": "the cycles deposit an excess of the co-reactant's metal, with solid Al2O3 favoured; the co-reactant by itself, from the clean face, goes on depositing its own metal", "450 to 525 °C": "the cycles deposit an excess of the co-reactant's metal, off the film's composition, with solid Al2O3 favoured; the co-reactant by itself, from the clean face, goes on depositing its own metal", "550 to 575 °C": "the cycles deposit an excess of the co-reactant's metal, off the film's composition; the co-reactant by itself, from the clean face, goes on depositing its own metal", "600 to 650 °C": "the cycles deposit an excess of the co-reactant's metal, off the film's composition; a dose converts or removes nearly all of the main solid within reach, so the amounts may depend on that assumed depth; the co-reactant by itself, from the clean face, goes on depositing its own metal"}, "°C": [100, 150, 200, 250, 300, 350, 400], "Ru in a cycle": [0, 0, 0, 0, 0, 0.0057, 0.021], "Al in a cycle": [0, 0, 0, 0, 0, 0, 1.8], "Ru from the precursor alone, with no sink for its carbon": [0, 0, 0, 0, 0, 0, 0.014], "Ru from the precursor alone, if its residues can form solids, and its carbon graphite, with no barrier": [0, 0, 0, 0, 0, 0, 0.014], "atoms from Al(N(CH3)2)3 alone, in one dose after a long exposure of the clean face": [0, 0, 0.0094, 0.022, 0.17, 2.2, 10], "still_changing_in_the_last_cycle": "375 to 400 °C", "C left in broken ligands by its first dose": [9.0, 7.3, 6.1, 5.8, 1.3, 0.51, 0.15], "at_375_°C_where_the_cycles_give_no_growth": {"left_on_each_nm2": {"Al*": 6.4, "Ru(CO)2*": 2.6, "O*": 1.8, "AlH(N(CH3)2)2*": 1.2}, "most_limiting_step": "None was confirmed. Making Ru(CO)* → Ru* + CO* ten times faster both ways raises the growth a few cycles later from 0.015 to 0.099, the most of 2 tried that pile up no residue, but that gain fades. Over the last 20 of 200 more cycles the mean growth is 0.0033 with that haste, and 0.0047 without. No other step was followed so long."}}, "optB88-vdW": {"outcomes": {"50 to 125 °C": "no growth of RuAl, with solid C favoured", "150 to 200 °C": "no growth of RuAl, with solid Al2O3 favoured", "225 to 400 °C": "no growth of RuAl, with solid Al2O3 favoured; the co-reactant by itself, from the clean face, goes on depositing its own metal", "425 °C": "growth, off the film's composition, with solid Al2O3 favoured; the co-reactant by itself, from the clean face, goes on depositing its own metal", "450 °C": "the cycles deposit an excess of the co-reactant's metal, off the film's composition, with solid Al2O3 favoured; the co-reactant by itself, from the clean face, goes on depositing its own metal", "475 to 525 °C": "the cycles deposit an excess of the co-reactant's metal, off the film's composition; the co-reactant by itself, from the clean face, goes on depositing its own metal", "550 to 650 °C": "the cycles deposit an excess of the co-reactant's metal, off the film's composition; a dose converts or removes nearly all of the main solid within reach, so the amounts may depend on that assumed depth; the co-reactant by itself, from the clean face, goes on depositing its own metal"}, "°C": [100, 150, 200, 250, 300, 350, 400], "Ru in a cycle": [0, 0, 0, 0, 0, 0.016, 0.13], "Al in a cycle": [0, 0, 0, 0, 0, 0.032, 0.45], "Ru from the precursor alone, with no sink for its carbon": [0, 0, 0, 0, 0, 0, 0.027], "Ru from the precursor alone, if its residues can form solids, and its carbon graphite, with no barrier": [0, 0, 0, 0, 0, 0, 0.027], "atoms from Al(N(CH3)2)3 alone, in one dose after a long exposure of the clean face": [0, 0.02, 0.049, 1.1, 32, 450, 4200], "still_changing_in_the_last_cycle": "375 °C", "earlier_cycles_that_did_grow_where_the_last_doesn't,_if_ten_or_more": {"400 °C": 34}, "C left in broken ligands by its first dose": [9.6, 9.4, 7.5, 2.1, 0.04, 0.012, 0], "at_400_°C_where_the_cycles_give_no_growth": {"left_on_each_nm2": {"O*": 15, "Al*": 3.6, "AlH(N(CH3)2)2*": 0.66, "Ru(CO)2*": 0.66}, "most_limiting_step": "AlH(N(CH3)2)2* → AlH(N(CH3)2)2(g), in the dose and purge of Al(N(CH3)2)3. Its barrier on the bare face is 3.35 eV. Made ten times faster both ways, it raises the growth a few cycles later from 0.13 to 0.37, the most of 55 tried that pile up no residue. Over the last 20 of 200 more cycles the mean growth is 0.39 with that haste, and 0.13 without."}}, "RPBE": {"outcomes": {"50 to 150 °C": "no growth of RuAl, with solid C favoured", "175 to 350 °C": "no growth of RuAl, with solid Al2O3 favoured; the co-reactant by itself, from the clean face, goes on depositing its own metal", "375 to 400 °C": "no growth of RuAl, with solid C favoured; the co-reactant by itself, from the clean face, goes on depositing its own metal", "425 to 450 °C": "the cycles deposit an excess of the co-reactant's metal, with solid Al2O3 favoured; the co-reactant by itself, from the clean face, goes on depositing its own metal", "475 °C": "growth, off the film's composition, with solid Al2O3 favoured; the co-reactant by itself, from the clean face, goes on depositing its own metal", "500 to 550 °C": "the cycles deposit an excess of the co-reactant's metal, off the film's composition, with solid Al2O3 favoured; the co-reactant by itself, from the clean face, goes on depositing its own metal", "575 to 650 °C": "the cycles deposit an excess of the co-reactant's metal, off the film's composition; the co-reactant by itself, from the clean face, goes on depositing its own metal"}, "°C": [100, 150, 200, 250, 300, 350, 400], "Ru in a cycle": [0, 0, 0, 0, 0, 0, 0], "Al in a cycle": [0, 0, 0, 0, 0, 0, -0.033], "Ru from the precursor alone, with no sink for its carbon": [0, 0, 0, 0, 0, 0, 0], "Ru from the precursor alone, if its residues can form solids, and its carbon graphite, with no barrier": [0, 0, 0, 0, 0, 0, 0], "atoms from Al(N(CH3)2)3 alone, in one dose after a long exposure of the clean face": [0, 0.043, 0.2, 1.3, 11, 39, 39], "still_changing_in_the_last_cycle": "350 °C", "where_the_film_loses_almost_only_Al,_which_can't_last": "375 to 400 °C", "C left in broken ligands by its first dose": [9.3, 9.2, 9.2, 8.7, 4.7, 0.44, 0.0089], "at_400_°C_where_the_cycles_give_no_growth": {"left_on_each_nm2": {"Al*": 6.6, "Ru(CO)2*": 3.1, "Ru(CO)*": 0.79, "N*": 0.23}, "most_limiting_step": "Ru(CO)2* → Ru(CO)* + CO*, in the dose and purge of Al(N(CH3)2)3. Its barrier on the bare face is 2.21 eV. Made ten times faster both ways, it raises the growth a few cycles later from 0.0021 to 0.0033, the most of 59 tried that pile up no residue. Over the last 20 of 200 more cycles the mean growth is 0.011 with that haste, and 0.004 without."}}, "rev-vdW-DF2, if every adsorbate crowds every other": {"50 to 100 °C": "no growth of RuAl, with solid C favoured", "125 to 225 °C": "no growth of RuAl, with solid Al2O3 favoured", "250 to 450 °C": "no growth of RuAl, with solid Al2O3 favoured; the co-reactant by itself, from the clean face, goes on depositing its own metal", "475 to 525 °C": "the cycles deposit an excess of the co-reactant's metal, off the film's composition; the co-reactant by itself, from the clean face, goes on depositing its own metal", "550 to 650 °C": "growth, off the film's composition, with solid Al2O3 favoured; the co-reactant by itself, from the clean face, goes on depositing its own metal"}}, "one_simulated_cycle": {"about": "Cycle 100 of rev-vdW-DF2's simulation at 400 °C, on each nm². Only the largest amounts are given.", "doses": [{"dose": "Ru(acac)2(CO)2", "gases_given_off_less_taken_up": {"Ru(acac)2(CO)2(g)": -0.14, "H2(g)": 0.13, "CH3NCH2(g)": 0.12, "CH3CCH(g)": 0.093, "CO(g)": 0.082, "CH3CHO(g)": 0.064, "CH3CCC(CH3)O(g)": 0.039}, "left_after_its_purge": {"O*": 13, "Al*": 3.6, "Ru(CO)2*": 1.0, "Ru(CO)*": 0.63, "AlH(N(CH3)2)2*": 0.42, "Al(N(CH3)2)(acac)*": 0.14}, "change_in_solids": {}}, {"dose": "Al(N(CH3)2)3", "gases_given_off_less_taken_up": {"CH3NCH2(g)": 410, "AlH(N(CH3)2)2(g)": 410, "[Al(N(CH3)2)3]2(g)": -160, "Al(N(CH3)2)3(g)": -83, "H2(g)": 0.2, "Al(N(CH3)2)2(acac)(g)": 0.14, "CO(g)": 0.12}, "left_after_its_purge": {"O*": 13, "Al*": 3.6, "Ru(CO)2*": 1.0, "AlH(N(CH3)2)2*": 0.86, "Ru(CO)*": 0.61}, "change_in_solids": {}}, {"dose": "H2", "gases_given_off_less_taken_up": {"CH3NCH2(g)": 0.59, "H2(g)": 0.32, "H2O(g)": 0.13, "CO(g)": 0.099, "AlH(N(CH3)2)2(g)": 0.0068}, "left_after_its_purge": {"O*": 13, "Al*": 3.7, "Ru(CO)2*": 0.96, "Ru(CO)*": 0.6, "AlH(N(CH3)2)2*": 0.55}, "change_in_solids": {}}]}, "simulated_window_up_to_400_°C": {"rev-vdW-DF2": "none", "r²SCAN+rVV10": "none", "optB88-vdW": "none", "RPBE": "none", "agreement": "No functional has one.", "rev-vdW-DF2, if every adsorbate crowds every other": "none"}}